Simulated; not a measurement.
{"formula": "CaZn2Ga", "space_group": "Amm2", "property": "plasma frequency and Fermi velocity", "method": {"name": "r²SCAN", "program": "The DFT code and BoltzTraP2 26.3.1", "known_error": "In our tests on 28 metals, its plasma frequencies missed the measured ones by 13% in the median and were mostly too high, most of all in the magnets Fe and FeSn, at 1.7 and 2.6 times the measured."}, "notes": ["BoltzTraP2 interpolated the bands from 1623 irreducible k-points. The sums over the Fermi surface are at 300 K, without spin–orbit coupling. The plasma frequency is Drude's, unscreened. All electrons are taken to have one mean free path λ, which isn't calculated. Correlations that make electrons heavier are left out."], "structure": {"cell": {"a": 6.746, "b": 4.361, "c": 10.272}, "sites": [["Ca", "2a", 0, 0, 0], ["Ca", "2b", 0.5, 0, 0.1698], ["Zn", "2a", 0, 0, 0.2942], ["Zn", "2b", 0.5, 0, 0.8743], ["Zn", "4c", 0.1874, 0, 0.7139], ["Ga", "4c", 0.3076, 0, 0.4621]], "relaxed_in": "r²SCAN", "starting_structure": "a calculated one from the Alexandria database"}, "values": {"plasma_frequency_eV": 4.31, "rms_fermi_velocity_1e5_m_per_s": 6.57, "resistivity_times_mean_free_path_1e-16_ohm_m2": 18.4, "lowest_plasma_frequency_eV": 3.62, "highest_plasma_frequency_eV": 5.21, "resistivity_times_mean_free_path_along_best_axis_1e-16_ohm_m2": 12.9, "resistivity_times_mean_free_path_along_worst_axis_1e-16_ohm_m2": 25.2}, "ground_state": {"method": "r²SCAN", "program": "dft", "energy_above_hull_meV_per_atom": 44, "magnetic_order": "none"}, "notes_on_the_results": {"notes": ["The plasma frequency is 5.21 eV along b, 3.95 along c and 3.62 along a, with a root mean square of 4.31. On their own k-mesh, these sums have 0.31 states per eV and atom at the Fermi level.", "The resistivity times λ is 12.9 × 10⁻¹⁶ Ω m² along b, 21.9 along c and 25.2 along a, with a harmonic mean of 18.4."]}, "run_times": {"this_property": ["r²SCAN single point with band energies (8 atoms, 288 k-points, bands at 102 k-points): 18 s on 4 vCPUs (AMD EPYC).", "r²SCAN single point with band energies, 6 runs (8 atoms, 288 k-points): from 16 s (bands at 240 k-points) to 48 s (bands at 1,623 k-points) on 16 vCPUs (AMD EPYC), summing to 2.3 min.", "BoltzTraP2, band interpolation and Boltzmann transport, 4 runs (8 atoms, 5 bands): from 7 s (240 irreducible k-points) to 15 s (1,623 irreducible k-points) on 4 vCPUs (AMD EPYC), summing to 38 s.", "Together these used 41 vCPU-minutes."]}}